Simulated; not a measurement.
{"formula": "CdSO4·H2O", "space_group": "P2_1/c", "property": "doping limits", "method": {"name": "r²SCAN supercells of the charged native defects, at one k-point, corrected for their size, and set against HSE06's band edges", "program": "VASP 6.6.1, with our DFT code for the band edges and the permittivity, and pydefect 0.10.1 for the correction", "known_error": "Where two crystals' limits differed by 0.75 eV or more, the one with the lower value had reached the higher measured carrier density in 26 of 26 p-type pairs, mostly against three oxides, and 36 of 47 n-type ones, and in wide gaps the limits can be too hopeful by 0.7 eV or more."}, "notes": ["The limits are from vacancies of Cd, H, S and O; the vacancy of a whole SO₄ ion; interstitial Cd, H, S and O; the antisites O on Cd, O on H, O on S, Cd on O, H on O, S on O, S on Cd, S on H, H on Cd and H on S. Of the sites of O, only three were calculated. Net charges are in brackets, with any spin. With its electrons paired, each is taken at its usual charges, or, if it has none, at growing charges of both signs, up to one that is too great for it, and beyond 4 only as far as its ions' full charges lead. Unpaired electrons are tried where one of those states has a level for them. A listed state needn't be the defect's stable one anywhere in the gap, and at a high charge may include carriers that the host traps beside it. No molecular ion was calculated as an interstitial. The supercell has 108 atoms, and its images lie 10.6 Å apart. There, at one mean-value k-point, away from Γ, VASP relaxed 152 defect structures with PBEsol, and then, with r²SCAN, each defect's best at each charge that it held. A relaxation stops, often at its first step in the second functional, once it is predicted to gain under 4 meV more in the first or 8 meV in the second, and that gain is counted. One that runs out of steps may have up to 50 meV left. The size correction (after Kumagai and Oba) uses a static permittivity of 6.5 to 7.8 by axis.", "A limit is the Fermi level at which the first of these native defects costs nothing, and says nothing of whether a dopant dissolves or is shallow.", "The remaining notes are on the crystal's structure and ground state.", "The gap in r²SCAN is typically 20 to 30% too narrow, by our tests."], "caution": "Some of these results are doubtful; see the notes after them.", "structure": {"cell": {"a": 7.646, "b": 7.438, "c": 8.168, "beta": 122.5}, "sites": [["Cd", "4e", 0.2162, 0.2389, 0.4547], ["H", "4e", 0.2071, 0.5199, 0.6908], ["H", "4e", 0.4267, 0.0696, 0.3003], ["S", "4e", 0.2562, 0.6185, 0.2425], ["O", "4e", 0.1135, 0.7356, 0.6148], ["O", "4e", 0.1328, -0.0001, 0.7885], ["O", "4e", 0.2771, 0.098, 0.235], ["O", "4e", 0.3302, 0.5142, 0.1349], ["O", "4e", 0.4351, 0.6979, 0.4161]], "relaxed_in": "r²SCAN", "starting_structure": "a calculated one from the Materials Project"}, "values": {"host_band_gap_eV": 5.62, "p_type_limit_above_valence_band_eV": null, "n_type_limit_below_conduction_band_eV": 1.44, "growth_for_these_limits": "the best for each doping", "are_only_lower_bounds": true}, "ground_state": {"method": "r²SCAN", "program": "our DFT code", "energy_above_hull_meV_per_atom": 0, "magnetic_order": "none"}, "notes_on_the_results": {"notes": ["Aligned by the mean electrostatic potential, HSE06's valence-band top lies 0.81 eV below r²SCAN's, and its conduction-band bottom 0.42 eV above r²SCAN's, whose gap is 4.39 eV with the supercell's settings. The chemical potentials are bounded by the crystal's competing phases, calculated in our DFT code with r²SCAN at 0 K, and by H₂ and O₂ at 1000 K and 1 bar, with free energies from CODATA and the NIST-JANAF tables. Any lower form of its own formula is ignored.", "p-type limit: not settled, since a calculation gave no energy for interstitial S (6+), which might pin first. The structures that did settle put it at 1.51 eV or more, counted from the valence-band top into the gap. With the Fermi level at that value, interstitial Cd (2+) and interstitial H (+) cost nothing. This is with chemical potentials, counted from the elements at 0 K, of −1.89 eV for Cd, −1.10 eV for H, −2.91 eV for S and −1.10 eV for O, in equilibrium with O₂ gas at 1000 K and 1 bar and solid CdSO₄ from the Materials Project.", "In that growth, with the Fermi level at the valence-band top, the formation energies, in the order in which the donors would pin it, are −3.03 eV for interstitial Cd (2+), −1.51 eV for interstitial H (+), −2.25 eV for the SO₄ vacancy (2+), −2.10 eV for the O vacancy (2+), −2.83 eV for Cd on O (4+), −0.60 eV for Cd on O (2+), −0.83 eV for Cd on O (3+, spin 1/2), 0.13 eV for S on H (3+), 0.13 eV for H on O (+), 1.04 eV for S on O (4+), 1.76 eV for S on O (5+, spin 1/2), 1.73 eV for S on O (3+, spin 1/2), 1.24 eV for S on H (2+, spin 1/2), 2.22 eV for O on H (3+), 1.50 eV for O on H (2+, spin 1/2), 1.57 eV for S on Cd (2+), 2.92 eV for S on O (2+), 1.52 eV for the SO₄ vacancy (+, spin 1/2), 2.00 eV for interstitial Cd (+, spin 1/2), 2.69 eV for Cd on O (+, spin 1/2), 2.79 eV for O on H (+), 3.73 eV for S on Cd (+, spin 1/2), 7.81 eV for O on Cd (2+, spin 1), 4.13 eV for S on O (+, spin 1/2), 7.21 eV for O on Cd (+, spin 1/2) and 9.57 eV for O on S (+, spin 3/2). Where a defect costs more at a greater charge, by these energies it never takes that charge with the Fermi level in the gap. For a lower form of O on H (+) and S on O (6+) there is only a rough estimate from PBEsol, by which each would pin the Fermi level later. Interstitial Cd (2+) has 6 O at 2.23 to 2.29 Å and 2 H at 2.60 Å, and 2 H atoms have moved 1.1 to 1.2 Å away from it.", "n-type limit: 1.44 eV, counted from the conduction-band bottom into the gap. With the Fermi level there, the H vacancy (−) costs nothing. This is in the growth that favours n-type doping most, with chemical potentials, counted from the elements at 0 K, of −0.99 eV for Cd, −0.71 eV for H, −0.71 eV for S and −1.87 eV for O, in equilibrium with H₂ gas at 1000 K and 1 bar, solid CdSO₄ from the Materials Project and solid Cd₂(SO₄)(OH)₂ from the Materials Project.", "In that growth, with the Fermi level at the conduction-band bottom, the formation energies, in the order in which the acceptors would pin it, are −1.44 eV for the H vacancy (−), −2.30 eV for the Cd vacancy (2−), −0.52 eV for H on Cd (−), −0.12 eV for interstitial O (2−), 3.19 eV for O on S (4−), 1.62 eV for O on Cd (2−), 0.98 eV for interstitial H (−), 3.53 eV for O on S (3−, spin 1/2), 5.01 eV for Cd on O (4−), 2.72 eV for Cd on O (2−), 1.50 eV for interstitial O (−, spin 1/2), 3.30 eV for S on O (2−), 2.26 eV for O on H (−), 2.48 eV for the Cd vacancy (−, spin 1/2), 6.44 eV for O on S (2−), 3.41 eV for Cd on O (−, spin 1/2), 4.25 eV for O on Cd (−, spin 1/2) and 8.50 eV for O on S (−, spin 1/2). Where a defect costs more at a greater charge, by these energies it never takes that charge with the Fermi level in the gap. For the S vacancy (6−), O on Cd (4−), O on S (6−), O on S (8−), a lower form of Cd on O (4−), H on S (5−) and a lower form of S on O (2−) there is only a rough estimate from PBEsol, by which each would pin the Fermi level later. Around the H vacancy (−), its nearest O (at first 0.99 Å away) moves about 0.15 Å outwards.", "HSE06 often falls short in a gap this wide. DD-RSH-CAM, a hybrid whose exact exchange follows the crystal's screening in r²SCAN, puts the band edges 8.3 eV apart, by our DFT code and without spin–orbit coupling. In oxides that is often 0.5 eV or more too wide. With its edges in place of HSE06's, the same defects would give an n-type limit of 2.27 eV. That can't be trusted across so large a difference, but the limits from HSE06 are probably too hopeful.", "O on Cd (4+), O on Cd (3+), O on S (2+), S on O (8+), S on O (7+), S on Cd (4+), S on Cd (3+), S on H (5+) and S on H (4+) are left out, since each doesn't hold that charge here, and takes electrons from the valence band or from distant atoms. O on H (3−), O on H (2−), Cd on O (3−), S on O (4−), S on O (−) and S on O (3−) are left out, since each doesn't hold that charge here, and gives electrons to the conduction band or to distant atoms. Whether a defect holds a charge was tested only in PBEsol or r²SCAN, so a state that is left out might be held with the Fermi level between r²SCAN's band edge and HSE06's. One of the runs for each of S on O (8+) and O on Cd (4−) gave no usable energy, so a cheaper form may have been missed. A hole or an electron in a wide orbital that is made of a band's own states is taken to move with that band's edge from r²SCAN to HSE06. The formation energies above include that change, which is 0.42 eV for interstitial Cd (+, spin 1/2), 1.62 eV for O on Cd (2+, spin 1), 0.81 eV for O on Cd (+, spin 1/2), 0.81 eV for the Cd vacancy (−, spin 1/2) and 0.85 eV for S on O (2−)."]}, "run_times": {"this_property": ["Our DFT code, r²SCAN single point (36 atoms, 3×3×3 k-mesh): 8 s on 4 vCPUs (AMD EPYC).", "Our DFT code, HSE06 single point (36 atoms, 20 k-points): 95 s on 16 vCPUs (AMD EPYC).", "Our DFT code, r²SCAN single point with band energies (36 atoms, 48 k-points, bands at 4 k-points): 8 s on 16 vCPUs (AMD EPYC).", "Our DFT code, r²SCAN DFPT Γ-point phonons, permittivity and Born charges with their ground state (36 atoms, 3×3×3 k-mesh, further k-points of its own for the field's response): 82 s on 16 vCPUs (AMD EPYC).", "pydefect, finite-size charge corrections, 195 runs: 2 to 4 s each on 4 vCPUs, summing to 6.9 min.", "Our DFT code, r²SCAN DFPT permittivity and Born charges with their ground state (36 atoms, 3×3×3 k-mesh, further k-points of its own for the field's response): 23 s on 16 vCPUs (AMD EPYC).", "Our DFT code, RPA@r²SCAN dielectric matrix at one q-point with its ground state (36 atoms, 2 k-points, 1,634 empty bands, 150 eV screening cutoff): 29 s on 16 vCPUs (AMD EPYC).", "Our DFT code, DD-RSH-CAM single point (36 atoms, 20 k-points): 2.3 min on 16 vCPUs (Intel Xeon).", "Its runs, timed or not, include those on the perfect crystal, and any on an element, but not those behind its hull of competing phases."]}}